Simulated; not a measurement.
{"formula": "VPd6Zn5", "space_group": "Cmmm", "property": "altermagnetism and spin splitting", "method": {"name": "r²SCAN", "program": "dft", "known_error": "Its classing of a given order agreed with a second analysis for all 137 antiferromagnets in our tests, so it is as sure as the calculated order and structure."}, "notes": ["The remaining notes are on the crystal's structure and ground state.", "r²SCAN can give a metal moments that are too large, or that the real one lacks, and can choose the wrong order."], "structure": {"cell": {"a": 4.053, "b": 12.214, "c": 6.849}, "sites": [["V", "2a", 0, 0, 0], ["Pd", "4l", 0, 0.5, 0.2543], ["Pd", "8n", 0, 0.168, 0.2535], ["Zn", "2d", 0, 0, 0.5], ["Zn", "4i", 0, 0.3352, 0], ["Zn", "4j", 0, 0.3354, 0.5]], "relaxed_in": "r²SCAN", "starting_structure": "a calculated one from the Alexandria database"}, "values": {"is_altermagnet": false, "largest_spin_moment_within_a_sphere_μB": 2.12}, "ground_state": {"method": "r²SCAN", "program": "dft", "energy_above_hull_meV_per_atom": 32, "magnetic_order": "antiferromagnetic"}, "notes_on_the_results": {"notes": ["In the calculated order, spins are opposed in all of the V–V pairs at 4.05 Å. The real crystal's pattern can be another.", "It isn't an altermagnet, since a translation takes one spin's atoms to the other's, which makes the two spins' bands the same at every k-point. None of the orders that were searched is one."]}}